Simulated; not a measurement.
{"formula": "YGa5Al", "space_group": "P4/mmm", "property": "Bader charges", "method": {"name": "r²SCAN, with Bader's analysis of the density", "program": "our DFT code", "known_error": "In our tests on over 100 crystals, our DFT code's and VASP's mean charges of an element differed by 0.01 e in the median, and by about 0.3 e at most, in perchlorates, where our DFT code's match a calculation with all the electrons."}, "notes": ["Sites are numbered by element in the order of the structure's list, and are given only where an element's atoms differ by 0.05 e or more.", "A Bader charge is not an oxidation state: in a salt it's usually smaller, and in an alloy it also counts how the atoms share the space.", "Our own script averages the atoms' charges, and gives any maximum of the density on a bond between two like atoms of a non-metal or metalloid to those atoms.", "Electrons between the atoms, as in an electride, count as an atom's unless the density has a maximum there."], "structure": {"cell": {"a": 4.469, "c": 6.786}, "sites": [["Y", "1a", 0, 0, 0], ["Ga", "1c", 0.5, 0.5, 0], ["Ga", "4i", 0, 0.5, 0.2977], ["Al", "1b", 0, 0, 0.5]], "relaxed_in": "r²SCAN", "starting_structure": "a calculated one from the Alexandria database"}, "values": {"mean_charges_e": {"Y": 1.56, "Ga": -0.59, "Al": 1.41}, "charges_of_unlike_sites_e": {"Ga1": -0.36, "Ga2": -0.65}, "mean_basin_volumes_Å3": {"Y": 15.5, "Ga": 22.2, "Al": 9.1}}, "ground_state": {"method": "r²SCAN", "program": "our DFT code", "energy_above_hull_meV_per_atom": 93, "magnetic_order": "none"}, "run_times": {"this_property": ["Our DFT code, r²SCAN single point with Bader charges (7 atoms, 640 k-points): 19 s on 4 vCPUs (AMD EPYC)."]}}